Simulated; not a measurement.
{"formula": "TlSbP2S6", "space_group": "P2_1", "property": "relaxed structure and formation energy", "method": {"name": "r²SCAN+rVV10", "program": "our DFT code", "known_error": "On compounds with a large volume per atom in our tests, it missed measured formation enthalpies by 0.06 eV per atom and volumes by 1.7% on average. Its competing phases and elements may have used any of our builds. Put on one zero, their energies agreed within 0.13 meV per atom in nine of ten, but about one magnetic run in fifty ended in another state."}, "notes": ["A learned potential took the relaxation's first steps, and DFT finished it. No distortion of lower symmetry was looked for, except any that an order of spins or orbitals brings, so the crystal may be unstable against one.", "The values with spin–orbit coupling rest on a further run, with no atom moved. All the others leave it out. In our tests on six compounds, our DFT code and VASP differed by 0.01 eV per atom on average in the coupling's effect on the formation energy.", "The hull is built from a list of measured and predicted phases of these elements, in the same method. Most of those were relaxed by a learned potential and then loosely by DFT, which in a few left the potential's cell as it was.", "Without spin–orbit coupling, which lowers free atoms of Tl, Pb, Bi and Po, the cohesive energy is too high.", "A label such as P1 counts that element's sites, in the structure's order.", "Our list of phases has no other structure of this formula, so none was compared.", "The gap in r²SCAN+rVV10 is typically 20 to 30% too narrow, by our tests."], "values": {"formation_energy_eV_per_atom": -0.387, "energy_above_hull_meV_per_atom": 0, "cohesive_energy_eV_per_atom": 3.46, "band_gap_eV": 2.14, "gap_is_direct": false, "least_direct_gap_eV": 2.2, "density_g_per_cm3": 3.98, "volume_Å3_per_atom": 24.24, "magnetic_order": "none", "formation_energy_with_spin_orbit_eV_per_atom": -0.368, "band_gap_with_spin_orbit_eV": 2.08, "least_direct_gap_with_spin_orbit_eV": 2.13, "dimensions_of_bonding": 3, "is_polar": true, "nearest_neighbours_Å": {"P–S": 1.96, "Sb–S": 2.56, "Tl–S": 3.21}, "neighbours": {"Tl": "9 S at 3.21 to 3.48 Å", "Sb": "5 S at 2.56 to 3.08 Å [1 more S at 3.42 Å]", "P1 and P2": "3 S at 1.96 to 2.08 Å and 1 P at 2.24 Å", "S1 and S2": "1 P at 2.00 to 2.03 Å, 1 Sb at 2.84 to 3.08 Å and 2 Tl at 3.24 to 3.39 Å", "S3": "1 P at 2.08 Å and 1 Sb at 2.56 Å (P–S–Sb 103°)", "S4": "1 P at 1.96 Å and 3 Tl (1 at 3.21, 1 at 3.39 and 1 at 3.48 Å)", "S5 and S6": "1 P at 2.05 to 2.07 Å, 1 Sb at 2.58 to 2.68 Å (P–S–Sb 86 to 103°) and 1 Tl at 3.45 to 3.47 Å"}, "shortest_distances_of_other_pairs_Å": {"Sb–P": 3.2, "Tl–P": 3.71}, "lowest_mixture_of_other_formulas": [{"formula": "Tl2SbP2S7", "space_group": "C2/c", "share_of_atoms": 0.6, "formation_energy_eV_per_atom": -0.42, "structure_is_by_analogy": true}, {"formula": "SbPS4", "space_group": "P-1", "share_of_atoms": 0.3, "formation_energy_eV_per_atom": -0.318, "structure_is_from": "the Materials Project"}, {"formula": "PS", "space_group": "P2_1/c", "share_of_atoms": 0.1, "formation_energy_eV_per_atom": -0.182, "structure_is_by_analogy": true}], "energy_above_that_mixture_meV_per_atom": -21}, "measured": ["Measured: band gap 2.34 eV (powder, diffuse reflectance)."], "structure": {"cell": {"a": 6.592, "b": 7.667, "c": 9.597, "beta": 91.13}, "sites": [["Tl", "2a", 0.1898, 0, 0.006], ["Sb", "2a", 0.3159, 0.7119, 0.4834], ["P", "2a", 0.1939, 0.2917, 0.3259], ["P", "2a", 0.3002, 0.5106, 0.1916], ["S", "2a", 0.0707, 0.7062, 0.7529], ["S", "2a", 0.0897, 0.6964, 0.2291], ["S", "2a", 0.1683, 0.4069, 0.5206], ["S", "2a", 0.3309, 0.4247, 0.0003], ["S", "2a", 0.4123, 0.1014, 0.3245], ["S", "2a", 0.441, 0.0863, 0.6991]], "relaxed_in": "r²SCAN+rVV10", "before_relaxation": {"source": "a calculated one from the Materials Project", "space_group": "P2_1", "cell": {"a": 6.788, "b": 7.882, "c": 9.879, "beta": 91.96}, "sites": [["Tl", "2a", 0.1907, 0, 0.0066], ["Sb", "2a", 0.3143, 0.7078, 0.4807], ["P", "2a", 0.197, 0.2953, 0.3276], ["P", "2a", 0.2968, 0.5127, 0.1966], ["S", "2a", 0.0619, 0.7078, 0.7469], ["S", "2a", 0.0916, 0.6949, 0.2323], ["S", "2a", 0.1742, 0.4089, 0.5176], ["S", "2a", 0.3258, 0.4336, 0.0088], ["S", "2a", 0.4105, 0.1086, 0.3288], ["S", "2a", 0.4506, 0.0884, 0.6962]]}}, "notes_on_the_results": {"notes": ["Through its 9 S, Tl shares faces with 2 Tl, edges with 3 P, and corners with 4 Tl, 6 Sb and 3 P. Through its 5 S, Sb shares an edge with 1 P, and corners with 6 Tl and 3 P. Through its 3 S, P1 shares an edge with 1 Tl, and corners with 1 Tl and 3 Sb. Through its 3 S, P2 shares edges with 2 Tl and 1 Sb, and corners with 2 Tl.", "The formation energy is relative to hcp Tl, rhombohedral Sb, black P (measured enthalpies usually start from red P or else from white P, which lies higher) and orthorhombic S₈.", "The PS in the mixture lies 24 meV per atom below a measured form, which is in space group C2/c (COD 2106562).", "The relaxed crystal is itself among the listed phases, one from the Materials Project, and the Materials Project or the COD lists a sample in its space group.", "No moments survive from a start with parallel spins.", "The band gap is indirect, from the zone-boundary point k = (0.5, 0, 0) to a point near k = (0.43, 0, 0.32). At their nearest, the two edges' k-points lie 0.22 Å⁻¹ apart. The least direct gap lies at a point near k = (0.45, 0, 0.23). Here k is in the reciprocal axes of the conventional cell."]}, "run_times": {"relaxation_and_ground_state": ["The learned potential PET-MAD, first guess at the structure, which DFT may not use (20 atoms): 10 s on 4 vCPUs (AMD EPYC).", "Our DFT code, r²SCAN+rVV10 single point (20 atoms, 24 k-points, spin-polarised): 15 s on 16 vCPUs (AMD EPYC).", "Our DFT code, r²SCAN+rVV10 single point (20 atoms, 12 k-points): 12 s on 4 vCPUs (AMD EPYC).", "Our DFT code, r²SCAN+rVV10 relaxation, 2 runs (20 atoms): 16 s (80 k-points, 2 steps) and 25 s (24 k-points, 11 steps) on 16 vCPUs (AMD EPYC).", "Our DFT code, r²SCAN+rVV10 single point with band energies, 3 runs (20 atoms, 24 k-points): from 13 s (bands at 20 k-points) to 18 s (bands at 74 k-points) on 16 vCPUs (AMD EPYC), summing to 47 s.", "Our DFT code, r²SCAN+rVV10+SOC single point with band energies (20 atoms, 12 k-points, bands at 15 k-points): 29 s on 16 vCPUs (AMD EPYC).", "Together these used 37 vCPU-minutes."]}}